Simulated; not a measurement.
{"formula": "FePt2", "space_group": "P-62m", "property": "Bader charges", "method": {"name": "r²SCAN, with Bader's analysis of the density", "program": "our DFT code", "known_error": "In our tests on over 100 crystals, our DFT code's and VASP's mean charges of an element differed by 0.01 e in the median, and by about 0.3 e at most, in perchlorates, where our DFT code's match a calculation with all the electrons."}, "notes": ["A Bader charge is not an oxidation state: in a salt it's usually smaller, and in an alloy it also counts how the atoms share the space.", "Our own script averages the atoms' charges, and gives any maximum of the density on a bond between two like atoms of a non-metal or metalloid to those atoms.", "Electrons between the atoms, as in an electride, count as an atom's unless the density has a maximum there.", "The values leave out spin–orbit coupling.", "The remaining notes are on the crystal's structure and ground state.", "r²SCAN puts the magnetic metals Cr, Fe and Co too low in energy beside many of their compounds, so one that has been made can seem unstable, most of all where that element is among its competing phases.", "r²SCAN can give a metal moments that are too large, or that the real one lacks, and can choose the wrong order."], "caution": "The crystal's structure or ground state is in some doubt; see the notes after the results.", "values": {"mean_charges_e": {"Fe": 0.88, "Pt": -0.44}, "mean_basin_volumes_Å3": {"Fe": 9.8, "Pt": 16.8}}, "structure": {"cell": {"a": 7.39, "c": 2.751}, "sites": [["Fe", "1a", 0, 0, 0], ["Fe", "2d", "1/3", "2/3", 0.5], ["Pt", "3f", 0.366, 0, 0], ["Pt", "3g", 0.7031, 0, 0.5]], "relaxed_in": "r²SCAN", "starting_structure": "a calculated one from the Alexandria database"}, "ground_state": {"method": "r²SCAN", "program": "our DFT code", "energy_above_hull_meV_per_atom": 41, "magnetic_order": "ferromagnetic"}, "notes_on_the_results": {"notes": ["The remaining notes are on the crystal's structure and ground state.", "Another structure of this formula, one from Alexandria in space group I4/mmm, lies 37 meV per atom below the crystal."]}, "run_times": {"this_property": ["Our DFT code, r²SCAN single point with Bader charges (9 atoms, 882 k-points, spin-polarised): 2.9 min on 4 vCPUs (Intel Xeon)."]}}